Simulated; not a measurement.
{"material": "Fd-3m HfW₂(111) on Pnma Co₂Si(001)", "family": "joints between two conductors", "design": {"substrate": "Co2Si", "film": "HfW2", "fit": 1}, "method": "One abrupt interface between two stoichiometric slabs in vacuum, at 0 K, with the film strained to the substrate. Indices are on the axes of each space group's standard setting. Each crystal was relaxed beforehand in r²SCAN+rVV10 in VASP. The learned potential PET-MAD ranked its faces and endings, and with D3 chose the arrangement, and but for magnetic metals and some other magnets set the film's thinning and inner displacements and each slab's far face, which DFT holds as they are. r²SCAN+rVV10 in our DFT code (PAW, 480 eV, dipole correction) relaxed up to 6 Å on each side of the interface, and the same atoms of each slab alone, for up to three pairs of endings. The values are those of the pair with the highest work of separation less the cost of its two cuts, which is the potential's less what the bare slabs gain in DFT.", "check_against_measurements": {"summary": "The works were compared with published values for 30 pairs. The 6 pairs of solid elements, whose values rest on estimated surface energies, were 0.27 J/m² off (root mean square), but the 24 of a metal on a carbide, nitride or boride, mostly measured as liquid drops and then raised by 28% (the median by which the solid metals' calculated surface energies exceed their liquids' measured surface tensions), were 1.3 J/m² too high on average, and their differences hardly beat predicting none (1.15 against 1.26 J/m²). The work functions of 41 faces, nearly all of elements, were 0.31 eV off, and 0.11 eV too low on average. Works between other compounds, and the distance, are unchecked. About a fifth of the library was added after this comparison: most of its magnets, ordered alloys and semimetals, every crystal of over 24 atoms, and those with Pr, Nd or a noble gas.", "properties": {"work of separation": {"bar": "missed, with an error in a change of 1.18 J/m², against a bar of 0.45 and 1.44 for predicting no change", "least_change_taken_as_resolved": "1.45 J/m²"}, "contact potential": {"bar": "missed, with an error in a change of 0.41 eV, against a bar of 0.30 and 0.82 for predicting no change", "least_change_taken_as_resolved": "0.45 eV"}}}, "warnings": ["Co₂Si is taken to have no magnetic order, and so has no spin here, whether or not r²SCAN would give it a moment.", "Nothing tests how far the two crystals would react in time, or whether this interface could be grown. Other faces, endings or oxygen contents can give very different values."], "substrate": {"formula": "Co2Si", "space_group": "Pnma", "lattice_lengths_A": [4.798, 3.659, 6.982], "face": "(001)", "cells_in_the_ending": 1, "outer_planes_before_relaxing": "CoSi, Co at 1.1 Å, Co at 1.5 Å, CoSi at 2.4 Å", "on_the_relaxed_bare_face": "each element's outermost atom lies at a depth of 0.0 Å for Co and 0.2 Å for Si", "bare_work_function_eV": 4.78}, "film": {"formula": "HfW2", "space_group": "Fd-3m", "lattice_lengths_A": [7.558, 7.558, 7.558], "face": "(111)", "cells_in_the_ending": 1, "outer_planes_before_relaxing": "W₃, Hf at 1.6 Å, W at 2.2 Å, Hf at 2.7 Å", "on_the_relaxed_bare_face": "each element's outermost atom lies at a depth of 0.0 Å for W and 1.4 Å for Hf", "note": "The lattice lengths are the unstrained crystal's, and the bare levels the strained film's.", "bare_work_function_eV": 4.95}, "fit": "4 cells of HfW₂(111) on 6 of Co₂Si(001), with [1-21] along [100], in 105.3 Å² and 216 atoms; the film is strained by +3.7% and +2.7% in the plane and −1.9% along its normal", "values": {"work_of_separation_J_per_m2": 5.21, "shortest_distance_across_A": 2.34, "contact_potential_eV": 0.17}, "standard_errors": {"work_of_separation_J_per_m2": 0.19, "contact_potential_eV": 0.91, "shortest_distance_across_A": 0.02}, "definitions": {"work_of_separation_J_per_m2": "The energy to part the interface into two relaxed slabs, with the film still strained.", "shortest_distance_across_A": "The shortest distance between an atom of the substrate and one of the film.", "contact_potential_eV": "The film's work function less the substrate's, on the bare faces that join.", "standard_errors": "Rough allowances for tied endings, a field in a slab, charge in r²SCAN's bands or a semimetal's gap on the k-mesh. They aren't statistical, and leave out the method's own error."}, "search": ["the learned potential PET-MAD, with D3's dispersion, relaxed 48 placings of 3 pairs of endings, and has a work of separation of 5.23 J/m² for this one", "Co₂Si ends, before relaxing and in one cell of its face, in CoSi, Co at 1.1 Å, Co at 1.5 Å, CoSi at 2.4 Å", "HfW₂ ends, before relaxing and in one cell of its face, in W₃, Hf at 1.6 Å, W at 2.2 Å, Hf at 2.7 Å"], "other_endings": ["in the same DFT with HfW₂ ending in Hf, W at 0.5 Å, Hf at 1.1 Å, W₃ at 2.7 Å, which ranks 0.40 J/m² behind: contact potential −1.13 eV and work of separation 4.83 J/m², with a bare work function of 3.65 eV for HfW₂ and Hf–Co nearest across (its joined cell's furthest atom, of Co, moved 1.93 Å; less sure, for a rearranged joined cell)", "in the same DFT with HfW₂ ending in Hf, W₃ at 1.6 Å, which ranks 0.48 J/m² behind: contact potential −1.65 eV and work of separation 4.97 J/m², with a bare work function of 3.14 eV for HfW₂ and W–Co nearest across (its joined cell's furthest atom, of Co, moved 2.42 Å; less sure, for a rearranged joined cell)", "another pair of endings ties with the first, in this ranking or in the potential's alone, so its values could have come first"], "bonding": "shortest distance across 2.34 Å (W–Co, the film's atom first); contacts within 1.17 times their covalent radii and 0.7 Å of both atoms' shortest: W–Co 29.4 per nm² at 2.34–3.21 Å, W–Si 14.2 per nm² at 2.48–2.83 Å", "structure": {"cell_A": [[0.0, 9.595, 0.0], [-10.978, 0.0, 0.0], [0.0, 0.0, 38.4]], "symbols": "Co Si Co Co Si Co Co Si Co Co Si Co Co Si Co Co Si Co Co Si Co Co Si Co Co Si Co Co Si Co Co Si Co Co Si Co Co Si Co Co Si Co Co Si Co Co Si Co Co Si Co Co Si Co Co Si Co Co Si Co Co Si Co Co Si Co Co Si Co Co Si Co Co Si Co Co Si Co Co Si Co Co Si Co Co Si Co Co Si Co Co Si Co Co Si Co Co Si Co Co Si Co Co Si Co Co Si Co Co Si Co Co Si Co Co Si Co Co Si Co Co Si Co Co Si Co Co Si Co Co Si Co Co Si Co Co Si Co Co Si Co Co Si Co Hf W Hf W W W Hf W Hf W W W Hf W Hf W W W Hf W Hf W W W Hf W Hf W W W Hf W Hf W W W Hf W Hf W W W Hf W Hf W W W Hf W Hf W W W Hf W Hf W W W Hf W Hf W W W Hf W Hf W W W", "substrate_atoms": 144, "positions_from_the_learned_potential_A": [[-6.4, 1.4, 6.52], [-6.41, 3.73, 6.67], [-4.58, 0.18, 7.44], [-4.58, 2.61, 7.79], [-6.41, 1.5, 8.71], [-6.4, 3.97, 8.97], [-4.58, 0.81, 9.81], [-4.57, 3.32, 10.09], [-6.4, 2.22, 10.91], [-6.4, 4.62, 11.34], [-4.57, 0.95, 12.11], [-4.57, 3.22, 12.39], [-6.4, 1.57, 13.3], [-6.4, 3.84, 13.58], [-4.57, 0.17, 14.34], [-4.58, 2.57, 14.74], [-6.41, 1.47, 15.6], [-6.43, 3.97, 15.84], [-4.58, 0.83, 16.71], [-4.6, 3.28, 16.86], [-6.42, 2.22, 17.88], [-6.51, 4.63, 18.2], [-4.52, 1.17, 18.88], [-4.68, 3.48, 19.08], [-6.4, 6.2, 6.52], [-6.41, 8.53, 6.67], [-4.58, 4.98, 7.44], [-4.58, 7.41, 7.79], [-6.41, 6.3, 8.71], [-6.4, 8.77, 8.97], [-4.58, 5.61, 9.81], [-4.57, 8.12, 10.09], [-6.4, 7.02, 10.91], [-6.4, 9.42, 11.34], [-4.57, 5.75, 12.11], [-4.57, 8.02, 12.39], [-6.4, 6.37, 13.3], [-6.4, 8.64, 13.58], [-4.57, 4.99, 14.38], [-4.55, 7.38, 14.82], [-6.35, 6.25, 15.59], [-6.37, 8.79, 15.85], [-4.55, 5.59, 16.86], [-4.55, 8.16, 17.08], [-6.43, 7.04, 17.79], [-6.4, 9.47, 18.25], [-4.81, 5.92, 19.13], [-4.77, 8.07, 19.36], [-2.75, 1.4, 6.52], [-2.75, 3.73, 6.67], [-0.92, 0.18, 7.44], [-0.92, 2.61, 7.79], [-2.75, 1.5, 8.71], [-2.75, 3.97, 8.97], [-0.92, 0.81, 9.81], [-0.91, 3.32, 10.09], [-2.74, 2.22, 10.91], [-2.74, 4.62, 11.34], [-0.91, 0.95, 12.11], [-0.91, 3.22, 12.39], [-2.74, 1.57, 13.3], [-2.74, 3.84, 13.58], [-0.92, 0.17, 14.34], [-0.91, 2.56, 14.74], [-2.74, 1.47, 15.58], [-2.75, 4.01, 15.88], [-0.92, 0.84, 16.72], [-0.9, 3.27, 16.86], [-2.75, 2.33, 17.86], [-2.75, 4.79, 18.75], [-0.99, 1.2, 18.87], [-0.81, 3.5, 19.07], [-2.75, 6.2, 6.52], [-2.75, 8.53, 6.67], [-0.92, 4.98, 7.44], [-0.92, 7.41, 7.79], [-2.75, 6.3, 8.71], [-2.75, 8.77, 8.97], [-0.92, 5.61, 9.81], [-0.91, 8.12, 10.09], [-2.74, 7.02, 10.91], [-2.74, 9.42, 11.34], [-0.91, 5.75, 12.11], [-0.91, 8.02, 12.39], [-2.74, 6.37, 13.3], [-2.74, 8.64, 13.58], [-0.92, 4.99, 14.38], [-0.94, 7.38, 14.82], [-2.74, 6.27, 15.64], [-2.74, 8.79, 15.92], [-0.94, 5.58, 16.86], [-0.93, 8.16, 17.08], [-2.74, 7.05, 17.98], [-2.73, 9.41, 18.64], [-0.67, 5.9, 19.12], [-0.7, 8.05, 19.36], [-10.06, 1.4, 6.52], [-10.07, 3.73, 6.67], [-8.24, 0.18, 7.44], [-8.24, 2.61, 7.79], [-10.06, 1.5, 8.71], [-10.06, 3.97, 8.97], [-8.24, 0.81, 9.81], [-8.23, 3.32, 10.09], [-10.06, 2.22, 10.91], [-10.06, 4.62, 11.34], [-8.23, 0.95, 12.11], [-8.23, 3.22, 12.39], [-10.06, 1.57, 13.3], [-10.06, 3.84, 13.58], [-8.23, 0.18, 14.37], [-8.23, 2.58, 14.79], [-10.06, 1.47, 15.6], [-10.04, 3.97, 15.84], [-8.24, 0.84, 16.79], [-8.23, 3.34, 17.07], [-10.05, 2.23, 17.89], [-9.94, 4.64, 18.21], [-8.24, 1.09, 19.15], [-8.22, 3.26, 19.44], [-10.06, 6.2, 6.52], [-10.07, 8.53, 6.67], [-8.24, 4.98, 7.44], [-8.24, 7.41, 7.79], [-10.06, 6.3, 8.71], [-10.06, 8.77, 8.97], [-8.24, 5.61, 9.81], [-8.23, 8.12, 10.09], [-10.06, 7.02, 10.91], [-10.06, 9.42, 11.34], [-8.23, 5.75, 12.11], [-8.23, 8.02, 12.39], [-10.06, 6.37, 13.3], [-10.06, 8.64, 13.58], [-8.23, 4.97, 14.32], [-8.23, 7.36, 14.75], [-10.11, 6.25, 15.59], [-10.1, 8.79, 15.86], [-8.23, 5.63, 16.65], [-8.23, 8.13, 16.86], [-10.03, 7.04, 17.8], [-10.08, 9.47, 18.26], [-8.22, 5.9, 18.86], [-8.23, 8.22, 19.09], [-10.95, 6.97, 31.88], [-8.2, 5.36, 31.47], [-8.2, 8.57, 30.97], [-1.34, 6.17, 29.45], [-9.57, 6.17, 29.45], [-10.95, 8.57, 29.45], [-8.2, 8.57, 27.84], [-10.95, 6.97, 27.31], [-8.21, 5.37, 26.78], [-9.58, 7.77, 25.16], [-6.83, 7.77, 25.16], [-10.95, 5.38, 25.16], [-8.21, 5.38, 23.54], [-8.2, 8.63, 23.06], [-0.02, 6.99, 22.4], [-6.76, 9.32, 20.88], [-9.65, 9.3, 20.9], [-8.2, 6.92, 21.12], [-5.46, 6.97, 31.88], [-2.71, 5.36, 31.47], [-2.71, 8.57, 30.97], [-6.83, 6.17, 29.45], [-4.08, 6.17, 29.45], [-5.46, 8.57, 29.45], [-2.71, 8.57, 27.84], [-5.46, 6.97, 27.31], [-2.72, 5.37, 26.78], [-4.09, 7.77, 25.15], [-1.34, 7.77, 25.15], [-5.47, 5.38, 25.16], [-2.72, 5.4, 23.57], [-2.71, 8.54, 23.04], [-5.41, 6.99, 22.39], [-1.37, 9.57, 21.03], [-4.05, 9.57, 21.04], [-2.73, 7.04, 20.6], [-2.72, 2.17, 31.88], [-10.95, 0.56, 31.47], [-10.94, 3.77, 30.97], [-4.09, 1.37, 29.45], [-1.34, 1.37, 29.45], [-2.71, 3.77, 29.45], [-10.95, 3.77, 27.84], [-2.72, 2.17, 27.31], [-10.95, 0.57, 26.78], [-1.33, 2.97, 25.18], [-9.57, 2.98, 25.15], [-2.72, 0.58, 25.19], [-10.93, 0.58, 23.58], [-10.91, 3.75, 23.02], [-2.72, 2.19, 22.56], [-9.66, 4.72, 20.8], [-1.46, 4.54, 21.1], [-10.68, 2.15, 20.81], [-8.2, 2.17, 31.88], [-5.46, 0.56, 31.47], [-5.45, 3.77, 30.97], [-9.58, 1.37, 29.45], [-6.83, 1.37, 29.45], [-8.2, 3.77, 29.45], [-5.46, 3.77, 27.84], [-8.2, 2.17, 27.31], [-5.46, 0.57, 26.78], [-6.84, 2.98, 25.15], [-4.1, 2.98, 25.18], [-8.21, 0.58, 25.16], [-5.48, 0.58, 23.59], [-5.5, 3.76, 23.04], [-8.21, 2.2, 22.39], [-3.99, 4.53, 21.1], [-6.76, 4.71, 20.8], [-5.67, 2.16, 20.88]], "relaxed_positions_A": [[-6.4, 1.4, 6.52], [-6.41, 3.73, 6.67], [-4.58, 0.18, 7.44], [-4.58, 2.61, 7.79], [-6.41, 1.5, 8.71], [-6.4, 3.97, 8.97], [-4.58, 0.81, 9.81], [-4.57, 3.32, 10.09], [-6.4, 2.22, 10.91], [-6.4, 4.62, 11.34], [-4.57, 0.95, 12.11], [-4.57, 3.22, 12.39], [-6.4, 1.57, 13.3], [-6.4, 3.84, 13.58], [-4.57, 0.19, 14.36], [-4.57, 2.58, 14.76], [-6.4, 1.46, 15.61], [-6.43, 3.98, 15.86], [-4.56, 0.83, 16.74], [-4.59, 3.27, 16.89], [-6.41, 2.2, 17.91], [-6.53, 4.61, 18.25], [-4.53, 1.19, 18.93], [-4.69, 3.51, 19.11], [-6.4, 6.2, 6.52], [-6.41, 8.53, 6.67], [-4.58, 4.98, 7.44], [-4.58, 7.41, 7.79], [-6.41, 6.3, 8.71], [-6.4, 8.77, 8.97], [-4.58, 5.61, 9.81], [-4.57, 8.12, 10.09], [-6.4, 7.02, 10.91], [-6.4, 9.42, 11.34], [-4.57, 5.75, 12.11], [-4.57, 8.02, 12.39], [-6.4, 6.37, 13.3], [-6.4, 8.64, 13.58], [-4.57, 5.0, 14.39], [-4.54, 7.39, 14.84], [-6.35, 6.25, 15.61], [-6.36, 8.78, 15.86], [-4.55, 5.57, 16.93], [-4.55, 8.16, 17.14], [-6.44, 7.03, 17.84], [-6.4, 9.45, 18.27], [-4.86, 5.94, 19.22], [-4.77, 8.1, 19.41], [-2.75, 1.4, 6.52], [-2.75, 3.73, 6.67], [-0.92, 0.18, 7.44], [-0.92, 2.61, 7.79], [-2.75, 1.5, 8.71], [-2.75, 3.97, 8.97], [-0.92, 0.81, 9.81], [-0.91, 3.32, 10.09], [-2.74, 2.22, 10.91], [-2.74, 4.62, 11.34], [-0.91, 0.95, 12.11], [-0.91, 3.22, 12.39], [-2.74, 1.57, 13.3], [-2.74, 3.84, 13.58], [-0.92, 0.19, 14.36], [-0.92, 2.58, 14.76], [-2.74, 1.45, 15.58], [-2.74, 4.01, 15.88], [-0.93, 0.83, 16.75], [-0.9, 3.27, 16.89], [-2.75, 2.3, 17.84], [-2.74, 4.83, 18.86], [-0.98, 1.22, 18.93], [-0.79, 3.53, 19.11], [-2.75, 6.2, 6.52], [-2.75, 8.53, 6.67], [-0.92, 4.98, 7.44], [-0.92, 7.41, 7.79], [-2.75, 6.3, 8.71], [-2.75, 8.77, 8.97], [-0.92, 5.61, 9.81], [-0.91, 8.12, 10.09], [-2.74, 7.02, 10.91], [-2.74, 9.42, 11.34], [-0.91, 5.75, 12.11], [-0.91, 8.02, 12.39], [-2.74, 6.37, 13.3], [-2.74, 8.64, 13.58], [-0.92, 5.0, 14.39], [-0.94, 7.39, 14.84], [-2.74, 6.26, 15.68], [-2.74, 8.76, 15.93], [-0.93, 5.57, 16.93], [-0.94, 8.16, 17.13], [-2.74, 7.05, 18.05], [-2.74, 9.45, 18.63], [-0.62, 5.94, 19.22], [-0.72, 8.09, 19.4], [-10.06, 1.4, 6.52], [-10.07, 3.73, 6.67], [-8.24, 0.18, 7.44], [-8.24, 2.61, 7.79], [-10.06, 1.5, 8.71], [-10.06, 3.97, 8.97], [-8.24, 0.81, 9.81], [-8.23, 3.32, 10.09], [-10.06, 2.22, 10.91], [-10.06, 4.62, 11.34], [-8.23, 0.95, 12.11], [-8.23, 3.22, 12.39], [-10.06, 1.57, 13.3], [-10.06, 3.84, 13.58], [-8.23, 0.2, 14.38], [-8.23, 2.59, 14.81], [-10.06, 1.46, 15.61], [-10.04, 3.98, 15.86], [-8.23, 0.84, 16.8], [-8.23, 3.34, 17.09], [-10.05, 2.21, 17.91], [-9.92, 4.61, 18.25], [-8.24, 1.06, 19.14], [-8.23, 3.25, 19.46], [-10.06, 6.2, 6.52], [-10.07, 8.53, 6.67], [-8.24, 4.98, 7.44], [-8.24, 7.41, 7.79], [-10.06, 6.3, 8.71], [-10.06, 8.77, 8.97], [-8.24, 5.61, 9.81], [-8.23, 8.12, 10.09], [-10.06, 7.02, 10.91], [-10.06, 9.42, 11.34], [-8.23, 5.75, 12.11], [-8.23, 8.02, 12.39], [-10.06, 6.37, 13.3], [-10.06, 8.64, 13.58], [-8.23, 4.99, 14.34], [-8.23, 7.37, 14.76], [-10.12, 6.25, 15.62], [-10.11, 8.78, 15.87], [-8.23, 5.63, 16.68], [-8.23, 8.14, 16.87], [-10.02, 7.03, 17.84], [-10.08, 9.46, 18.28], [-8.23, 5.88, 18.92], [-8.23, 8.19, 19.11], [-10.95, 6.99, 31.9], [-8.2, 5.39, 31.5], [-8.2, 8.59, 31.0], [-1.34, 6.19, 29.48], [-9.57, 6.19, 29.48], [-10.95, 8.59, 29.48], [-8.21, 8.59, 27.86], [-10.95, 6.99, 27.34], [-8.21, 5.4, 26.81], [-9.58, 7.8, 25.21], [-6.84, 7.8, 25.21], [-10.95, 5.4, 25.21], [-8.21, 5.4, 23.59], [-8.21, 8.65, 23.09], [-0.03, 7.03, 22.45], [-6.76, 9.36, 20.89], [-9.66, 9.34, 20.91], [-8.21, 6.97, 21.15], [-5.46, 6.99, 31.9], [-2.72, 5.39, 31.5], [-2.71, 8.59, 31.0], [-6.83, 6.19, 29.48], [-4.08, 6.19, 29.48], [-5.46, 8.59, 29.48], [-2.72, 8.59, 27.86], [-5.46, 6.99, 27.34], [-2.72, 5.4, 26.81], [-4.1, 7.79, 25.21], [-1.34, 7.79, 25.21], [-5.47, 5.41, 25.21], [-2.72, 5.43, 23.64], [-2.72, 8.55, 23.08], [-5.42, 7.03, 22.45], [-1.37, 9.58, 21.09], [-4.06, 9.58, 21.1], [-2.73, 7.02, 20.73], [-2.72, 2.19, 31.9], [-10.95, 0.59, 31.5], [-10.94, 3.8, 31.0], [-4.09, 1.39, 29.48], [-1.34, 1.39, 29.48], [-2.71, 3.79, 29.48], [-10.95, 3.8, 27.86], [-2.72, 2.2, 27.34], [-10.95, 0.6, 26.81], [-1.34, 3.0, 25.22], [-9.57, 3.01, 25.21], [-2.72, 0.59, 25.22], [-10.93, 0.6, 23.64], [-10.91, 3.79, 23.09], [-2.72, 2.19, 22.64], [-9.65, 4.68, 20.85], [-1.45, 4.54, 21.16], [-10.8, 2.17, 20.93], [-8.21, 2.19, 31.9], [-5.46, 0.59, 31.5], [-5.45, 3.8, 31.0], [-9.58, 1.39, 29.48], [-6.83, 1.39, 29.48], [-8.2, 3.79, 29.48], [-5.46, 3.8, 27.86], [-8.21, 2.2, 27.34], [-5.46, 0.6, 26.81], [-6.85, 3.01, 25.21], [-4.1, 3.0, 25.22], [-8.21, 0.61, 25.21], [-5.49, 0.6, 23.64], [-5.51, 3.79, 23.1], [-8.21, 2.2, 22.45], [-4.0, 4.54, 21.15], [-6.77, 4.67, 20.85], [-5.61, 2.18, 20.96]], "largest_force_eV_per_A": 0.064}, "notes_on_the_results": {"warnings": ["Co₂Si relaxed to a volume 6% under that of the measured structure from which it started."]}, "run_times": ["structure search with the learned potential PET-MAD and D3 (216 atoms): 460 s on 16 vCPUs (Intel Xeon).", "r²SCAN+rVV10 relaxation of a slab in our DFT code, 7 runs (72 to 216 atoms): 105 to 1,563 s each on 16 vCPUs (AMD EPYC, Intel Xeon).", "r²SCAN+rVV10 single point of a slab in our DFT code, 3 runs (216 atoms): 474 to 657 s each on 60 vCPUs (AMD EPYC, Intel Xeon).", "r²SCAN+rVV10 single point of a slab in our DFT code, 4 runs (72 to 144 atoms): 141 to 229 s each on 16 vCPUs (AMD EPYC)."]}